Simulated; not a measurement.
{"formula": "Y2NiPtAl4", "space_group": "Amm2", "property": "plasma frequency and Fermi velocity", "method": {"name": "r²SCAN", "program": "The DFT code and BoltzTraP2 26.3.1", "known_error": "In our tests on 28 metals, its plasma frequencies missed the measured ones by 13% in the median and were mostly too high, most of all in the magnets Fe and FeSn, at 1.7 and 2.6 times the measured."}, "notes": ["BoltzTraP2 interpolated the bands from 261 irreducible k-points. The sums over the Fermi surface are at 300 K, without spin–orbit coupling. The plasma frequency is Drude's, unscreened. All electrons are taken to have one mean free path λ, which isn't calculated. Correlations that make electrons heavier are left out."], "structure": {"cell": {"a": 6.916, "b": 4.13, "c": 10.34}, "sites": [["Y", "2a", 0, 0, 0], ["Y", "2b", 0.5, 0, 0.1262], ["Ni", "2a", 0, 0, 0.2744], ["Pt", "2b", 0.5, 0, 0.8471], ["Al", "4c", 0.1883, 0, 0.7167], ["Al", "4c", 0.2961, 0, 0.4036]], "relaxed_in": "r²SCAN", "starting_structure": "a calculated one from the Open Quantum Materials Database"}, "values": {"plasma_frequency_eV": 3.9, "rms_fermi_velocity_1e5_m_per_s": 5.53, "resistivity_times_mean_free_path_1e-16_ohm_m2": 19.0, "lowest_plasma_frequency_eV": 2.86, "highest_plasma_frequency_eV": 4.92, "resistivity_times_mean_free_path_along_best_axis_1e-16_ohm_m2": 12.3, "resistivity_times_mean_free_path_along_worst_axis_1e-16_ohm_m2": 33.9}, "ground_state": {"method": "r²SCAN", "program": "dft", "energy_above_hull_meV_per_atom": 10, "magnetic_order": "none"}, "notes_on_the_results": {"notes": ["The plasma frequency is 4.92 eV along b, 3.65 along c and 2.86 along a, with a root mean square of 3.90. On their own k-mesh, these sums have 0.35 states per eV and atom at the Fermi level.", "The resistivity times λ is 12.3 × 10⁻¹⁶ Ω m² along b, 21.2 along c and 33.9 along a, with a harmonic mean of 19.0."]}, "run_times": {"this_property": ["r²SCAN single point with band energies (8 atoms, 288 k-points, bands at 102 k-points): 21 s on 4 vCPUs (AMD EPYC).", "r²SCAN single point with band energies, 2 runs (8 atoms, 288 k-points): 13 s (bands at 261 k-points) and 13 s (bands at 320 k-points) on 16 vCPUs (AMD EPYC).", "BoltzTraP2, band interpolation and Boltzmann transport, 2 runs (8 atoms, 4 bands): 5 s (261 irreducible k-points) and 6 s (102 irreducible k-points) on 4 vCPUs (AMD EPYC).", "Together these used 9.1 vCPU-minutes."]}}